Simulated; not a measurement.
{"formula": "Ba2MnO4", "space_group": "I4/mmm", "property": "electronic permittivity and Born charges", "method": {"name": "HSE06 perturbation theory, with the ions held, on the structure from r²SCAN+U (U = 1.7 eV on Mn), in its magnetic order and averaged over that order's domains", "program": "dft", "known_error": "In our tests of HSE06 on 15 magnetic insulators, beside four in which it gave no value or didn't finish, the electronic permittivity was typically 6% from the measured one, and no crystal's mean error was much over 10%, except in two compounds of Eu, whose values were 20 and 51% too high."}, "notes": ["The indices and the reflectance, at normal incidence, hold well below the gap and above the vibrations, and the polarisability is by Clausius and Mossotti's relation. A single permittivity is a mean over directions, and the single index and the reflectance follow from the mean electronic permittivity. The principal indices are listed lowest first, and the birefringence is their spread.", "Tensors have x along a and y in the plane of a and b, and a Born tensor is that of the atom at its site's listed position, with a row for each direction of the field. An element's sites are numbered in the structure's order.", "The structure's stability wasn't tested in HSE06.", "The remaining notes are on the crystal's structure and ground state.", "In our tests on oxides, the gap in r²SCAN with a U missed measured ones by 0.5 eV on average, and was about as often too wide as too narrow.", "r²SCAN+U can choose the wrong magnetic order, or give one to a crystal that really has none."], "caution": "Some of these results are doubtful; see the notes after them.", "structure": {"cell": {"a": 3.93, "c": 13.259}, "sites": [["Ba", "4e", 0, 0, 0.356], ["Mn", "2a", 0, 0, 0], ["O", "4c", 0, 0.5, 0], ["O", "4e", 0, 0, 0.1451]], "relaxed_in": "r²SCAN+U (U = 1.7 eV on Mn)", "starting_structure": "a calculated one from the Materials Project"}, "values": {"electronic_permittivity": 5.44, "refractive_index": 2.33, "principal_refractive_indices": [2.202, 2.396, 2.396], "birefringence": 0.193, "reflectance_below_the_gap": 0.16, "electronic_polarisability_Å3_per_formula_unit": 14.6, "electronic_permittivity_tensor": [[5.74, 0, 0], [0, 5.74, 0], [0, 0, 4.85]], "born_charges_e": [{"site": "Ba", "mean": 2.75, "tensor": [[2.73, 0, 0], [0, 2.73, 0], [0, 0, 2.79]]}, {"site": "Mn", "mean": 5.78, "tensor": [[6.78, 0, 0], [0, 6.78, 0], [0, 0, 3.78]]}, {"site": "O1", "mean": -3.1, "tensor": [[-1.92, 0, 0], [0, -6.16, 0], [0, 0, -1.21]]}, {"site": "O2", "mean": -2.54, "tensor": [[-2.08, 0, 0], [0, -2.08, 0], [0, 0, -3.47]]}]}, "ground_state": {"method": "r²SCAN+U", "program": "dft", "energy_above_hull_meV_per_atom": 27, "magnetic_order": "antiferromagnetic"}, "notes_on_the_results": {"notes": ["Where the gap without exact exchange is narrow or closed, as it is here, HSE06's electronic permittivity can be far off.", "The remaining notes are on the crystal's structure and ground state.", "Learned potentials relaxed some other structures of this formula and put them higher, and DFT didn't calculate them, so one may still be lower."]}, "run_times": {"this_property": ["HSE06 single point (14 atoms, 36 k-points, spin-polarised): 14 s on 16 vCPUs (Intel Xeon 6975P-C).", "HSE06 DFPT permittivity and Born charges with their ground state (14 atoms, 36 k-points, further k-points of its own for the field's response, spin-polarised): 10 min on 32 vCPUs (AMD EPYC).", "Together these used 5.6 vCPU-hours."]}}